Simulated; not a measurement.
{"material": "amorphous Si₀.₈Al₀.₂O₁.₉ on InGaAs₂", "family": "amorphous insulators on silicon, germanium and other cubic channels", "design": {"channel": "InGaAs2", "host": "Si", "guest": "Al", "share": 0.2, "nitrogen": 0}, "what": "one periodic stack of amorphous Si₀.₈Al₀.₂O₁.₉ and InGaAs₂(001), with two interfaces", "formula": "Al12Ga24In24As40O126Si48", "method": "A stack is periodic, with two abrupt interfaces on InGaAs₂(001), and has no native oxide, interlayer, hydrogen or fixed charge. Both of the channel's faces end in Ga and In. The insulator has just enough extra anions to take the electrons of the faces' cut bonds. The channel is an unstrained, ordered cell of eight atoms, and not a random alloy. The insulator was melted and quenched between the faces by the learned potential PET-MAD, with every mass set to 25 u, under restraints that keep the channel whole, its back bonds free of anions, the anions apart and the film unpolarised. Then r²SCAN relaxed it for up to about eight steps at one k-point, with the channel's inner planes held, and lined up the two sides by the potentials at their atoms. The insulator's edges are medians over 6 cells of the glass alone, which PET-MAD quenched and r²SCAN relaxed. They are from PBE0 with 1/ε∞ of exact exchange, in one snapshot of PET-MAD's zero-point and 300 K vibrations. The channel's edges are HSE06's at r²SCAN's lattice, with the valence edge raised as spin–orbit coupling raises r²SCAN's. The code is our DFT code, but for the channel's lattice and spin–orbit shift and the glass's ε∞, which are VASP's.", "check_against_measurements": {"summary": "This method failed its check, against internal photoemission from one group on 12 channels and photoemission from seven groups on silicon. Between channels, a change in the insulator's conduction edge over the channel's valence edge was 0.68 eV off (root mean square), where 0.5 was allowed and predicting no change gives 0.70. A change of insulator was 0.69 eV off for electrons, against 0.64, and 0.87 for holes, against 0.92. Without silica, both were about twice as far off as predicting no change. Against internal photoemission, the conduction edges of insulators other than silica lay 0.5 eV too low on silicon, on average, and 0.5 eV too high on germanium. Barriers for holes were 0.7 eV too high on average, and Al₂O₃'s and HfO₂'s on silicon 0.9 to 2.3 eV too high. Nine of the alloy channels weren't compared, SiGe among them. The channel's gap, which the barrier for electrons subtracts, is unchecked, as are the density, the permittivity and the bonds.", "properties": {}}, "caveats": ["The potential feels no long-range field, and it sets where the ions near the interface end up, and so the interface's dipole. Melting eight pairs again in r²SCAN moved their mean barriers by up to 0.7 eV, and the standard errors leave that out.", "A stack has a gap if r²SCAN gives it over 0.3 eV at its one k-point. The others are averaged in, and the mean is unsound if they are the majority.", "By our own rule, a cell is partly crystallised if its cations' strongest Bragg peak is over half a perfect crystal's. Glassy ones have 0.15 to 0.4 of it, and some lie between.", "The hybrid's gaps of these glasses can miss those of real films by about 2 eV either way. Silica's is 9.9 eV against a measured 8.9 (Afanas'ev and Stesmans, 2000)."], "this_stack": {"electron_barrier_ev": 3.433, "hole_barrier_ev": 5.023, "r2scan_gap_at_one_k_point_ev": 1.415}, "mean_of_all_stacks": {"electron_barrier_ev": 4.375, "hole_barrier_ev": 4.082, "percent_with_a_gap": 100.0}, "partly_crystallised": false, "strongest_bragg_peak_of_the_cations": 0.241, "mean_atom_of_the_channel_faces": {"bonds_to_insulator_anions": 2.062, "bonds_to_insulator_cations": 0.125, "bonds_along_the_face": 0.125, "share_with_under_four_bonds": 0.062}, "largest_force_left_ev_angstrom": 0.117, "quench_ps": 13.8, "structure_from_learned_potential": {"lattice_angstrom": [[11.782, 0.0, 0.0], [0.0, 11.782, 0.0], [0.0, 0.0, 35.601]], "sites_fractional": [["Ga", 0.0226, 0.0263, 0.4034], ["In", 0.223, 0.2323, 0.4092], ["Ga", 0.9912, 0.5497, 0.42], ["In", 0.2409, 0.7449, 0.4081], ["Ga", 0.5244, 0.0465, 0.407], ["In", 0.7562, 0.2438, 0.4134], ["Ga", 0.4741, 0.4804, 0.4126], ["In", 0.7477, 0.9209, 0.4252], ["As", 0.1017, 0.3907, 0.3774], ["As", 0.3849, 0.1426, 0.3687], ["As", 0.115, 0.8737, 0.3673], ["As", 0.3825, 0.6191, 0.3714], ["As", 0.616, 0.3749, 0.3746], ["As", 0.8909, 0.1395, 0.3666], ["As", 0.6031, 0.8818, 0.3723], ["As", 0.8691, 0.6602, 0.3784], ["Ga", 0.0068, 0.2634, 0.3298], ["In", 0.255, 0.002, 0.3303], ["Ga", 0.9942, 0.7443, 0.3309], ["In", 0.2436, 0.4939, 0.3317], ["Ga", 0.5072, 0.2585, 0.3292], ["In", 0.7504, 0.0018, 0.3306], ["Ga", 0.4982, 0.7431, 0.3308], ["In", 0.7593, 0.511, 0.3353], ["As", 0.1151, 0.125, 0.2896], ["As", 0.385, 0.375, 0.2896], ["As", 0.1151, 0.625, 0.2896], ["As", 0.385, 0.875, 0.2896], ["As", 0.6151, 0.125, 0.2896], ["As", 0.885, 0.375, 0.2896], ["As", 0.6151, 0.625, 0.2896], ["As", 0.885, 0.875, 0.2896], ["Ga", 0.0, 0.0, 0.2482], ["In", 0.25, 0.25, 0.2482], ["Ga", 0.0, 0.5, 0.2482], ["In", 0.25, 0.75, 0.2482], ["Ga", 0.5, 0.0, 0.2482], ["In", 0.75, 0.25, 0.2482], ["Ga", 0.5, 0.5, 0.2482], ["In", 0.75, 0.75, 0.2482], ["As", 0.1151, 0.375, 0.2068], ["As", 0.385, 0.125, 0.2068], ["As", 0.1151, 0.875, 0.2068], ["As", 0.385, 0.625, 0.2068], ["As", 0.6151, 0.375, 0.2068], ["As", 0.885, 0.125, 0.2068], ["As", 0.6151, 0.875, 0.2068], ["As", 0.885, 0.625, 0.2068], ["Ga", 0.0, 0.25, 0.1655], ["In", 0.25, 0.0, 0.1655], ["Ga", 0.0, 0.75, 0.1655], ["In", 0.25, 0.5, 0.1655], ["Ga", 0.5, 0.25, 0.1655], ["In", 0.75, 0.0, 0.1655], ["Ga", 0.5, 0.75, 0.1655], ["In", 0.75, 0.5, 0.1655], ["As", 0.1151, 0.125, 0.1241], ["As", 0.385, 0.375, 0.1241], ["As", 0.1151, 0.625, 0.1241], ["As", 0.385, 0.875, 0.1241], ["As", 0.6151, 0.125, 0.1241], ["As", 0.885, 0.375, 0.1241], ["As", 0.6151, 0.625, 0.1241], ["As", 0.885, 0.875, 0.1241], ["Ga", 0.9971, 0.997, 0.0814], ["In", 0.2455, 0.2571, 0.0858], ["Ga", 0.0015, 0.5018, 0.0847], ["In", 0.2491, 0.7505, 0.0817], ["Ga", 0.4913, 0.0057, 0.0831], ["In", 0.752, 0.2482, 0.0845], ["Ga", 0.4962, 0.5053, 0.082], ["In", 0.7484, 0.7522, 0.0799], ["As", 0.1136, 0.3784, 0.0447], ["As", 0.387, 0.1481, 0.0452], ["As", 0.1263, 0.8881, 0.0378], ["As", 0.3804, 0.6258, 0.0385], ["As", 0.6246, 0.3764, 0.0424], ["As", 0.8716, 0.1179, 0.0411], ["As", 0.5931, 0.8723, 0.0436], ["As", 0.9129, 0.637, 0.0421], ["Ga", 0.999, 0.2468, 0.0087], ["In", 0.244, 0.0486, 0.9997], ["Ga", 0.0435, 0.7452, 0.9951], ["In", 0.2521, 0.4876, 0.9996], ["Ga", 0.5325, 0.2363, 0.0019], ["In", 0.7212, 0.9986, 0.002], ["Ga", 0.4499, 0.7933, 0.9974], ["In", 0.7577, 0.5204, 0.0103], ["O", 0.1473, 0.1858, 0.525], ["O", 0.9249, 0.8069, 0.8106], ["O", 0.0637, 0.8612, 0.876], ["O", 0.3251, 0.929, 0.605], ["Si", 0.4078, 0.1336, 0.6959], ["Si", 0.2253, 0.442, 0.7988], ["Si", 0.5424, 0.0047, 0.7525], ["O", 0.7206, 0.0215, 0.9022], ["O", 0.2333, 0.7476, 0.5747], ["O", 0.0948, 0.1764, 0.7649], ["O", 0.4944, 0.9547, 0.9201], ["O", 0.1992, 0.5584, 0.709], ["Al", 0.9362, 0.8805, 0.8525], ["O", 0.2459, 0.8248, 0.9207], ["O", 0.6723, 0.6644, 0.9954], ["O", 0.6168, 0.4739, 0.5245], ["O", 0.668, 0.524, 0.8057], ["Si", 0.4828, 0.7603, 0.5271], ["Si", 0.4554, 0.3545, 0.6671], ["Si", 0.5409, 0.1584, 0.8188], ["Si", 0.8298, 0.3555, 0.8706], ["O", 0.1401, 0.0428, 0.6246], ["O", 0.8415, 0.6295, 0.564], ["Si", 0.3352, 0.7979, 0.5977], ["O", 0.9203, 0.0221, 0.637], ["Al", 0.0046, 0.2576, 0.6836], ["Si", 0.8214, 0.7787, 0.7204], ["O", 0.9357, 0.3873, 0.7599], ["O", 0.6754, 0.0856, 0.4185], ["O", 0.3815, 0.3115, 0.896], ["O", 0.9993, 0.0139, 0.5069], ["Si", 0.1368, 0.5805, 0.9286], ["Si", 0.5088, 0.6912, 0.6144], ["Si", 0.8332, 0.088, 0.89], ["O", 0.7536, 0.4823, 0.7319], ["O", 0.3791, 0.836, 0.5142], ["O", 0.6492, 0.2476, 0.538], ["Si", 0.2428, 0.643, 0.7432], ["O", 0.3426, 0.4106, 0.4336], ["Si", 0.3399, 0.7229, 0.9184], ["O", 0.3116, 0.1427, 0.5875], ["O", 0.3849, 0.9371, 0.9878], ["Si", 0.236, 0.0288, 0.593], ["Si", 0.3311, 0.36, 0.4757], ["O", 0.2606, 0.3519, 0.7677], ["O", 0.3582, 0.1461, 0.9516], ["O", 0.1183, 0.6487, 0.5199], ["O", 0.6742, 0.1835, 0.8067], ["Al", 0.4601, 0.0333, 0.9574], ["O", 0.4877, 0.0455, 0.4563], ["O", 0.0515, 0.8815, 0.69], ["O", 0.7754, 0.7133, 0.7612], ["Si", 0.3001, 0.8815, 0.4791], ["O", 0.8936, 0.019, 0.8565], ["O", 0.1046, 0.5828, 0.5902], ["O", 0.6637, 0.7712, 0.9315], ["Si", 0.7473, 0.6962, 0.6434], ["O", 0.4619, 0.1325, 0.5223], ["O", 0.2906, 0.3551, 0.9659], ["O", 0.5266, 0.8685, 0.7582], ["O", 0.6013, 0.8493, 0.86], ["O", 0.1119, 0.4471, 0.9331], ["Si", 0.0862, 0.7204, 0.4822], ["Si", 0.113, 0.6891, 0.5632], ["O", 0.8005, 0.8539, 0.5546], ["O", 0.1327, 0.6252, 0.9737], ["O", 0.2899, 0.1502, 0.7172], ["O", 0.9154, 0.4046, 0.902], ["O", 0.8195, 0.4069, 0.5268], ["O", 0.8286, 0.907, 0.7082], ["O", 0.9617, 0.772, 0.4857], ["Si", 0.6941, 0.3754, 0.5414], ["Si", 0.0487, 0.1175, 0.9363], ["O", 0.4845, 0.0814, 0.7853], ["Al", 0.2044, 0.2446, 0.7411], ["Si", 0.0747, 0.0747, 0.5374], ["O", 0.676, 0.041, 0.7516], ["O", 0.136, 0.3291, 0.7025], ["O", 0.2992, 0.422, 0.8367], ["Si", 0.1229, 0.8807, 0.9156], ["O", 0.5818, 0.0964, 0.982], ["O", 0.134, 0.3725, 0.5673], ["O", 0.7733, 0.6991, 0.6881], ["Si", 0.9036, 0.7067, 0.783], ["O", 0.8531, 0.6656, 0.9509], ["O", 0.9506, 0.4353, 0.6053], ["O", 0.9304, 0.5817, 0.7964], ["O", 0.0925, 0.4342, 0.8117], ["O", 0.1284, 0.103, 0.4285], ["O", 0.7736, 0.9183, 0.486], ["O", 0.4254, 0.4116, 0.5032], ["Si", 0.516, 0.5136, 0.4974], ["O", 0.8499, 0.7838, 0.8815], ["O", 0.9211, 0.4923, 0.4614], ["Si", 0.8284, 0.3691, 0.7307], ["Si", 0.5761, 0.1334, 0.5472], ["Si", 0.9624, 0.4437, 0.7996], ["O", 0.4649, 0.7687, 0.575], ["O", 0.0438, 0.9551, 0.7587], ["Si", 0.7472, 0.1474, 0.7694], ["Si", 0.5142, 0.7405, 0.8508], ["O", 0.4791, 0.2529, 0.6967], ["O", 0.7098, 0.4082, 0.5867], ["Si", 0.4833, 0.738, 0.7621], ["O", 0.0289, 0.8207, 0.9457], ["Al", 0.7036, 0.7662, 0.8862], ["O", 0.239, 0.5715, 0.7821], ["O", 0.4825, 0.0322, 0.7133], ["Si", 0.629, 0.5091, 0.8481], ["Si", 0.4111, 0.3639, 0.8548], ["O", 0.0691, 0.2386, 0.916], ["Si", 0.874, 0.7567, 0.5758], ["O", 0.9769, 0.1106, 0.7075], ["Si", 0.0147, 0.1022, 0.6175], ["O", 0.3406, 0.4189, 0.6805], ["Si", 0.2057, 0.441, 0.6833], ["O", 0.6537, 0.0216, 0.5403], ["Al", 0.9283, 0.9146, 0.4818], ["O", 0.1094, 0.6476, 0.4431], ["Si", 0.8892, 0.3826, 0.4863], ["O", 0.536, 0.0895, 0.8565], ["O", 0.1733, 0.8282, 0.4815], ["O", 0.8887, 0.3419, 0.6917], ["O", 0.4766, 0.722, 0.8085], ["Si", 0.7451, 0.7424, 0.9664], ["Si", 0.0674, 0.8449, 0.7323], ["O", 0.7506, 0.5627, 0.6309], ["O", 0.6186, 0.7437, 0.6352], ["O", 0.6223, 0.6481, 0.8636], ["Si", 0.3811, 0.2845, 0.9414], ["Si", 0.7071, 0.9037, 0.5257], ["O", 0.3425, 0.2228, 0.4676], ["Al", 0.9407, 0.7251, 0.9168], ["Si", 0.0845, 0.4512, 0.6013], ["Al", 0.9387, 0.9782, 0.682], ["O", 0.4199, 0.7169, 0.9544], ["O", 0.5066, 0.3109, 0.9583], ["O", 0.4322, 0.3036, 0.6246], ["Si", 0.4211, 0.1707, 0.6132], ["Si", 0.3975, 0.1033, 0.4833], ["O", 0.2118, 0.3812, 0.4962], ["O", 0.7532, 0.2596, 0.7436], ["O", 0.0224, 0.2234, 0.6376], ["O", 0.3516, 0.8394, 0.4401], ["Si", 0.9991, 0.0882, 0.7538], ["O", 0.5281, 0.5654, 0.6015], ["O", 0.3644, 0.7071, 0.7418], ["O", 0.4108, 0.7333, 0.8792], ["O", 0.8105, 0.2218, 0.879], ["O", 0.8782, 0.1034, 0.7755], ["O", 0.9453, 0.3358, 0.9704], ["O", 0.4681, 0.274, 0.8257], ["O", 0.0097, 0.7778, 0.571], ["O", 0.4683, 0.6312, 0.5156], ["O", 0.8837, 0.3811, 0.83], ["O", 0.5672, 0.4304, 0.6636], ["O", 0.4, 0.1004, 0.6516], ["Al", 0.5857, 0.9886, 0.8857], ["O", 0.1613, 0.7562, 0.7454], ["O", 0.0443, 0.6345, 0.9017], ["O", 0.0025, 0.3331, 0.5053], ["Al", 0.6819, 0.5734, 0.7602], ["O", 0.8136, 0.2912, 0.4644], ["O", 0.9194, 0.9488, 0.4338], ["Al", 0.8348, 0.5045, 0.5894], ["O", 0.9179, 0.0836, 0.9279], ["O", 0.8406, 0.7679, 0.6209], ["O", 0.1358, 0.0149, 0.9257], ["O", 0.5029, 0.4682, 0.8578], ["Si", 0.0096, 0.3566, 0.9306], ["O", 0.1499, 0.4451, 0.6419], ["O", 0.2667, 0.6041, 0.9157], ["O", 0.1731, 0.991, 0.5548], ["O", 0.0835, 0.135, 0.9811], ["O", 0.5691, 0.6489, 0.7446], ["Al", 0.6262, 0.4756, 0.6227], ["O", 0.5362, 0.1352, 0.5908], ["O", 0.6063, 0.8108, 0.5196], ["O", 0.3875, 0.7269, 0.6335], ["O", 0.2925, 0.0162, 0.4873], ["O", 0.5483, 0.5318, 0.4544], ["O", 0.803, 0.8562, 0.9833], ["O", 0.9538, 0.7505, 0.7397], ["Si", 0.123, 0.3202, 0.5249], ["O", 0.9938, 0.1131, 0.5727], ["O", 0.7163, 0.4352, 0.8731]]}, "structure_after_r2scan": {"lattice_angstrom": [[11.782, 0.0, 0.0], [0.0, 11.782, 0.0], [0.0, 0.0, 35.601]], "sites_fractional": [["Ga", 0.0194, 0.0267, 0.4048], ["In", 0.2207, 0.2354, 0.4075], ["Ga", 0.9869, 0.5438, 0.4202], ["In", 0.2345, 0.7376, 0.4079], ["Ga", 0.5194, 0.0432, 0.4057], ["In", 0.751, 0.2431, 0.413], ["Ga", 0.4665, 0.4725, 0.4114], ["In", 0.7409, 0.9248, 0.4258], ["As", 0.095, 0.3894, 0.3765], ["As", 0.3814, 0.1419, 0.3683], ["As", 0.1101, 0.8719, 0.3688], ["As", 0.3789, 0.6161, 0.3712], ["As", 0.6123, 0.3727, 0.3739], ["As", 0.8874, 0.1382, 0.3671], ["As", 0.6021, 0.8788, 0.3721], ["As", 0.8657, 0.6578, 0.379], ["Ga", 0.0041, 0.26, 0.3294], ["In", 0.2517, 0.9982, 0.3311], ["Ga", 0.9914, 0.7422, 0.3314], ["In", 0.2405, 0.4916, 0.3313], ["Ga", 0.5049, 0.2559, 0.3289], ["In", 0.7489, 0.9995, 0.3307], ["Ga", 0.4953, 0.7415, 0.3305], ["In", 0.7578, 0.51, 0.3354], ["As", 0.1151, 0.125, 0.2896], ["As", 0.385, 0.375, 0.2896], ["As", 0.1151, 0.625, 0.2896], ["As", 0.385, 0.875, 0.2896], ["As", 0.6151, 0.125, 0.2896], ["As", 0.885, 0.375, 0.2896], ["As", 0.6151, 0.625, 0.2896], ["As", 0.885, 0.875, 0.2896], ["Ga", 0.0, 0.0, 0.2482], ["In", 0.25, 0.25, 0.2482], ["Ga", 0.0, 0.5, 0.2482], ["In", 0.25, 0.75, 0.2482], ["Ga", 0.5, 0.0, 0.2482], ["In", 0.75, 0.25, 0.2482], ["Ga", 0.5, 0.5, 0.2482], ["In", 0.75, 0.75, 0.2482], ["As", 0.1151, 0.375, 0.2068], ["As", 0.385, 0.125, 0.2068], ["As", 0.1151, 0.875, 0.2068], ["As", 0.385, 0.625, 0.2068], ["As", 0.6151, 0.375, 0.2068], ["As", 0.885, 0.125, 0.2068], ["As", 0.6151, 0.875, 0.2068], ["As", 0.885, 0.625, 0.2068], ["Ga", 0.0, 0.25, 0.1655], ["In", 0.25, 0.0, 0.1655], ["Ga", 0.0, 0.75, 0.1655], ["In", 0.25, 0.5, 0.1655], ["Ga", 0.5, 0.25, 0.1655], ["In", 0.75, 0.0, 0.1655], ["Ga", 0.5, 0.75, 0.1655], ["In", 0.75, 0.5, 0.1655], ["As", 0.1151, 0.125, 0.1241], ["As", 0.385, 0.375, 0.1241], ["As", 0.1151, 0.625, 0.1241], ["As", 0.385, 0.875, 0.1241], ["As", 0.6151, 0.125, 0.1241], ["As", 0.885, 0.375, 0.1241], ["As", 0.6151, 0.625, 0.1241], ["As", 0.885, 0.875, 0.1241], ["Ga", 0.9994, 0.9943, 0.0813], ["In", 0.2481, 0.2542, 0.085], ["Ga", 0.0044, 0.4979, 0.0843], ["In", 0.2503, 0.7482, 0.0812], ["Ga", 0.4941, 0.0029, 0.083], ["In", 0.7533, 0.247, 0.0841], ["Ga", 0.4976, 0.5024, 0.0821], ["In", 0.7505, 0.7502, 0.0804], ["As", 0.1128, 0.3714, 0.0432], ["As", 0.3893, 0.1422, 0.0443], ["As", 0.123, 0.8798, 0.0365], ["As", 0.3804, 0.6186, 0.0379], ["As", 0.6225, 0.372, 0.0414], ["As", 0.8726, 0.1127, 0.041], ["As", 0.5935, 0.8658, 0.0436], ["As", 0.9128, 0.6329, 0.0421], ["Ga", 0.0027, 0.2345, 0.0072], ["In", 0.2477, 0.0356, 0.0001], ["Ga", 0.0401, 0.7329, 0.9938], ["In", 0.2543, 0.4764, 0.9984], ["Ga", 0.5353, 0.2281, 0.0006], ["In", 0.724, 0.9916, 0.0024], ["Ga", 0.4527, 0.7817, 0.9968], ["In", 0.7578, 0.5152, 0.0101], ["O", 0.1432, 0.1711, 0.5255], ["O", 0.9297, 0.7859, 0.8094], ["O", 0.0709, 0.847, 0.8738], ["O", 0.3221, 0.9096, 0.6046], ["Si", 0.4053, 0.1136, 0.6956], ["Si", 0.2249, 0.4215, 0.7979], ["Si", 0.5402, 0.9843, 0.7523], ["O", 0.7275, 0.0003, 0.8991], ["O", 0.2304, 0.7288, 0.5739], ["O", 0.0931, 0.1552, 0.7643], ["O", 0.5036, 0.9374, 0.9214], ["O", 0.1962, 0.5394, 0.7083], ["Al", 0.9426, 0.8628, 0.851], ["O", 0.2517, 0.8116, 0.9182], ["O", 0.6735, 0.6599, 0.9948], ["O", 0.6176, 0.4574, 0.5215], ["O", 0.6688, 0.5023, 0.8048], ["Si", 0.482, 0.7466, 0.5279], ["Si", 0.4511, 0.335, 0.6673], ["Si", 0.5405, 0.1378, 0.8188], ["Si", 0.8324, 0.3356, 0.8694], ["O", 0.1372, 0.022, 0.6243], ["O", 0.8386, 0.6142, 0.5639], ["Si", 0.331, 0.7783, 0.5977], ["O", 0.9172, 0.0017, 0.6367], ["Al", 0.0013, 0.2364, 0.6832], ["Si", 0.8193, 0.7577, 0.7205], ["O", 0.9359, 0.3661, 0.7582], ["O", 0.6677, 0.0877, 0.4192], ["O", 0.3825, 0.2963, 0.8951], ["O", 0.9979, 0.0007, 0.5061], ["Si", 0.1372, 0.5668, 0.928], ["Si", 0.5033, 0.6712, 0.6151], ["Si", 0.8395, 0.0689, 0.8879], ["O", 0.7521, 0.4619, 0.731], ["O", 0.3788, 0.8238, 0.5155], ["O", 0.6475, 0.2322, 0.5368], ["Si", 0.2415, 0.6229, 0.7427], ["O", 0.3382, 0.3954, 0.4334], ["Si", 0.343, 0.7077, 0.9178], ["O", 0.3088, 0.1236, 0.5875], ["O", 0.3876, 0.9255, 0.9871], ["Si", 0.2333, 0.0095, 0.5927], ["Si", 0.3291, 0.3451, 0.4758], ["O", 0.2597, 0.3326, 0.7662], ["O", 0.3629, 0.133, 0.9502], ["O", 0.1085, 0.6324, 0.5201], ["O", 0.6731, 0.1624, 0.8059], ["Al", 0.4644, 0.021, 0.9571], ["O", 0.4813, 0.0272, 0.4547], ["O", 0.0483, 0.8598, 0.6888], ["O", 0.7751, 0.6931, 0.7613], ["Si", 0.2977, 0.8668, 0.4806], ["O", 0.8998, 0.0016, 0.8538], ["O", 0.1003, 0.5667, 0.5909], ["O", 0.6689, 0.7509, 0.929], ["Si", 0.7427, 0.6765, 0.6437], ["O", 0.4627, 0.113, 0.5217], ["O", 0.293, 0.3414, 0.9652], ["O", 0.5251, 0.848, 0.7573], ["O", 0.6037, 0.8307, 0.8585], ["O", 0.115, 0.4327, 0.9313], ["Si", 0.0823, 0.7081, 0.4827], ["Si", 0.1081, 0.6722, 0.5635], ["O", 0.7998, 0.8391, 0.5551], ["O", 0.1307, 0.6123, 0.9726], ["O", 0.2858, 0.131, 0.7158], ["O", 0.9215, 0.386, 0.8991], ["O", 0.8198, 0.3959, 0.5285], ["O", 0.827, 0.8858, 0.7081], ["O", 0.9582, 0.7612, 0.4843], ["Si", 0.6917, 0.3601, 0.5404], ["Si", 0.0541, 0.1027, 0.9349], ["O", 0.4836, 0.0611, 0.7852], ["Al", 0.2015, 0.2248, 0.7404], ["Si", 0.0724, 0.0588, 0.5374], ["O", 0.6736, 0.021, 0.7504], ["O", 0.1315, 0.3089, 0.7021], ["O", 0.3007, 0.4022, 0.8351], ["Si", 0.1285, 0.8674, 0.9137], ["O", 0.5849, 0.0877, 0.9809], ["O", 0.1299, 0.3588, 0.5666], ["O", 0.7705, 0.6785, 0.6882], ["Si", 0.9046, 0.6854, 0.7824], ["O", 0.8603, 0.6584, 0.9523], ["O", 0.9456, 0.4182, 0.6047], ["O", 0.9315, 0.5597, 0.7947], ["O", 0.0922, 0.411, 0.8103], ["O", 0.1274, 0.1063, 0.4277], ["O", 0.7702, 0.9071, 0.4866], ["O", 0.4207, 0.4017, 0.5032], ["Si", 0.5133, 0.501, 0.4966], ["O", 0.8552, 0.7672, 0.8799], ["O", 0.9209, 0.4849, 0.4624], ["Si", 0.8266, 0.3484, 0.7299], ["Si", 0.575, 0.1183, 0.5472], ["Si", 0.9622, 0.4216, 0.7983], ["O", 0.462, 0.7503, 0.5758], ["O", 0.0421, 0.9343, 0.7573], ["Si", 0.7452, 0.1266, 0.7687], ["Si", 0.5177, 0.7209, 0.8502], ["O", 0.4761, 0.233, 0.6965], ["O", 0.7025, 0.3928, 0.5857], ["Si", 0.4831, 0.7172, 0.7618], ["O", 0.0348, 0.8087, 0.9437], ["Al", 0.709, 0.7495, 0.8841], ["O", 0.2364, 0.5512, 0.7813], ["O", 0.4785, 0.0121, 0.7134], ["Si", 0.6314, 0.4895, 0.8474], ["Si", 0.4125, 0.3458, 0.854], ["O", 0.0755, 0.2228, 0.9139], ["Si", 0.8706, 0.7407, 0.5766], ["O", 0.9749, 0.09, 0.7069], ["Si", 0.0117, 0.0815, 0.6174], ["O", 0.3356, 0.3981, 0.6806], ["Si", 0.201, 0.421, 0.6831], ["O", 0.6549, 0.008, 0.5416], ["Al", 0.9241, 0.9034, 0.4812], ["O", 0.1068, 0.6383, 0.4432], ["Si", 0.8865, 0.3748, 0.4868], ["O", 0.5363, 0.0681, 0.8562], ["O", 0.1712, 0.8138, 0.4842], ["O", 0.8852, 0.3204, 0.6905], ["O", 0.4782, 0.7015, 0.808], ["Si", 0.7479, 0.7344, 0.9654], ["Si", 0.0654, 0.8237, 0.7312], ["O", 0.7466, 0.5444, 0.63], ["O", 0.6131, 0.7231, 0.636], ["O", 0.6272, 0.6292, 0.8619], ["Si", 0.3838, 0.2711, 0.9407], ["Si", 0.7065, 0.8901, 0.5266], ["O", 0.3467, 0.2095, 0.4682], ["Al", 0.9448, 0.7125, 0.9164], ["Si", 0.0796, 0.4345, 0.6012], ["Al", 0.9356, 0.9572, 0.6817], ["O", 0.4218, 0.7039, 0.9539], ["O", 0.5096, 0.3007, 0.9566], ["O", 0.4263, 0.2852, 0.6248], ["Si", 0.4182, 0.1524, 0.6132], ["Si", 0.3958, 0.0874, 0.4828], ["O", 0.2084, 0.3639, 0.4956], ["O", 0.7521, 0.2384, 0.7427], ["O", 0.0205, 0.2028, 0.6374], ["O", 0.3473, 0.8222, 0.4416], ["Si", 0.9971, 0.0674, 0.7532], ["O", 0.5228, 0.5461, 0.6017], ["O", 0.3639, 0.6854, 0.7414], ["O", 0.415, 0.7127, 0.8785], ["O", 0.813, 0.2022, 0.8772], ["O", 0.8759, 0.0815, 0.7744], ["O", 0.9494, 0.3188, 0.9678], ["O", 0.4689, 0.2542, 0.8252], ["O", 0.0064, 0.7621, 0.5722], ["O", 0.4692, 0.618, 0.516], ["O", 0.8817, 0.3594, 0.8279], ["O", 0.5623, 0.4119, 0.6635], ["O", 0.3998, 0.0802, 0.6513], ["Al", 0.5899, 0.9693, 0.8856], ["O", 0.1606, 0.7365, 0.7442], ["O", 0.045, 0.6196, 0.9005], ["O", 0.9988, 0.3187, 0.5043], ["Al", 0.681, 0.5524, 0.7596], ["O", 0.8037, 0.2901, 0.465], ["O", 0.9139, 0.9462, 0.4339], ["Al", 0.8303, 0.486, 0.5875], ["O", 0.9241, 0.0669, 0.9254], ["O", 0.835, 0.7505, 0.6215], ["O", 0.1418, 0.0013, 0.9238], ["O", 0.5043, 0.4502, 0.8563], ["Si", 0.0149, 0.3401, 0.9286], ["O", 0.1448, 0.4258, 0.6418], ["O", 0.2678, 0.5903, 0.9155], ["O", 0.1706, 0.9741, 0.5542], ["O", 0.0856, 0.1206, 0.9797], ["O", 0.5695, 0.6295, 0.7436], ["Al", 0.622, 0.4572, 0.6227], ["O", 0.5339, 0.1216, 0.5905], ["O", 0.6054, 0.7977, 0.5211], ["O", 0.3808, 0.7063, 0.6334], ["O", 0.2893, 0.0023, 0.4875], ["O", 0.5406, 0.5221, 0.4534], ["O", 0.8023, 0.8523, 0.9799], ["O", 0.9527, 0.7284, 0.7386], ["Si", 0.1187, 0.3051, 0.5244], ["O", 0.9907, 0.0936, 0.5727], ["O", 0.7186, 0.4151, 0.8722]]}, "definitions": "The barrier for holes is the channel's valence edge less the insulator's, and that for electrons is the insulator's conduction edge less the channel's. By our own rule, the glass's valence edge passes over one filled level for every 20 anions, which in oxides usually puts it 0.2 to 0.7 eV under the highest, and with nitrogen can put it further. Its conduction edge passes over up to as many empty levels that are spread over fewer than ten atoms.", "run_times": ["r²SCAN and HSE06 on the channel's crystal in our DFT code (8 atoms): 279 s on 16 vCPUs (AMD EPYC).", "melt, quench and vibrations of the glass with PET-MAD, 6 runs (116 atoms): 2,184 to 2,346 s each on 4 vCPUs (AMD EPYC).", "r²SCAN relaxation of the glass in our DFT code, 6 runs (116 atoms): 107 to 225 s each on 16 vCPUs (AMD EPYC, Intel Xeon).", "levels of the glass in our DFT code, once with HSE06 and twice with dielectric-dependent PBE0, 6 runs (116 atoms): 189 to 423 s each on 16 vCPUs (AMD EPYC).", "melt and quench of the insulator on the channel with PET-MAD, 10 runs (274 atoms): 495 to 1,045 s each on 16 vCPUs (AMD EPYC, Intel Xeon).", "r²SCAN relaxation of the stack in our DFT code, 10 runs (274 atoms): 295 to 503 s each on 16 vCPUs (AMD EPYC, Intel Xeon)."]}